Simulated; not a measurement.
{"formula": "ScTiRh4Al2", "space_group": "P4/mmm", "property": "electric field gradients and quadrupole couplings", "method": {"name": "r²SCAN", "program": "dft", "known_error": "In our tests on 74 crystals, 83 quadrupole couplings of various elements lay typically 10% from the measured ones, and within 25% four times in five, though small ones can be far off."}, "notes": ["The gradients are for atoms at rest. Vzz is the tensor's principal value of largest size. A coupling is the size of eQVzz/h, for the isotope's tabulated quadrupole moment Q (Stone, IAEA, INDC(NDS)-0833, 2021). A site's number counts its element's sites in the structure's order."], "caution": "Some of these results are doubtful; see the notes after them.", "values": {"sites": {"Sc": {"Vzz_1e21_V_per_m2": 0.12, "asymmetry": 0.0, "isotope": "45Sc", "quadrupole_coupling_size_MHz": 0.632, "highest_NQR_line_MHz": 0.136}, "Ti": {"Vzz_1e21_V_per_m2": 0.01}, "Rh": {"Vzz_1e21_V_per_m2": null}, "Al1": {"Vzz_1e21_V_per_m2": -0.1, "asymmetry": 0.0, "Vzz_axis": "along c", "isotope": "27Al", "quadrupole_coupling_size_MHz": 0.361, "highest_NQR_line_MHz": 0.108}, "Al2": {"Vzz_1e21_V_per_m2": 0.11, "asymmetry": 0.0, "Vzz_axis": "along c", "isotope": "27Al", "quadrupole_coupling_size_MHz": 0.403, "highest_NQR_line_MHz": 0.121}}}, "structure": {"cell": {"a": 4.329, "c": 6.141}, "sites": [["Sc", "1a", 0, 0, 0], ["Ti", "1d", 0.5, 0.5, 0.5], ["Rh", "4i", 0, 0.5, 0.2583], ["Al", "1b", 0, 0, 0.5], ["Al", "1c", 0.5, 0.5, 0]], "relaxed_in": "r²SCAN", "starting_structure": "a guess, made by putting other elements into another crystal's structure, and relaxing or resizing it with learned potentials"}, "ground_state": {"method": "r²SCAN", "program": "dft", "energy_above_hull_meV_per_atom": 0, "magnetic_order": "none"}, "notes_on_the_results": {"notes": ["In 10²¹ V/m², Vzz comes out as +0.09 (asymmetry 0.53) at Rh. That isn't given as a value, since it changes much with the k-points.", "By Löwdin's projections, Al1's p orbital along the axis of Vzz holds 0.80 electrons, and the two across it 0.81 each on average; Al2's p orbital along the axis of Vzz holds 0.82 electrons, and the two across it 0.82 each on average. These counts move charge from anions to cations, so they compare only between sites with like neighbours, and to about 0.03 electron. In our tests an imbalance of under 0.2 electron followed the gradient poorly.", "At Sc and Ti, a coarser mesh of k-points may change the gradient by up to a quarter, or by 0.04 × 10²¹ V/m² where it is small.", "At Ti the asymmetry comes out as 0.00, and 49Ti's coupling and highest NQR line as 0.045 and 0.01 MHz. Only Vzz is given as a value, and it shows only that the gradient is near zero, since in a metal so small a one may be mostly the k-mesh's noise."]}, "run_times": {"this_property": ["r²SCAN single point with electric field gradients (8 atoms, 3,528 k-points): 14 s on 16 vCPUs (AMD EPYC).", "r²SCAN single point with electric field gradients (8 atoms, 1,694 k-points): 19 s on 4 vCPUs (AMD EPYC).", "r²SCAN single point (8 atoms, 768 k-points): 16 s on 4 vCPUs (AMD EPYC).", "Together these used 6.1 vCPU-minutes."]}}